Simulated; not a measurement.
{"formula": "YSc2N3", "space_group": "P-3m1", "property": "point defect", "of": {"defect": "interstitial Y"}, "method": {"name": "HSE06 supercell at one k-point, with the atoms held where r²SCAN left them after a search in PBEsol, and corrected for its size", "program": "VASP 6.6.1, with our DFT code for the band gap and the permittivities, and pydefect 0.10.1 for the correction"}, "notes": ["Charges from +3 to +1 were calculated, in a supercell of 54 atoms whose images lie 9.8 Å apart. There, at one mean-value k-point, away from Γ, VASP relaxed six defect structures with PBEsol, and then, with r²SCAN, the best at each charge that the defect held. A relaxation stops, often at its first step in the second functional, once it is predicted to gain under 4 meV more in the first or 8 meV in the second, and that gain is counted. One that runs out of steps may have up to 50 meV left. The size correction (after Kumagai and Oba) uses a static permittivity of 59.", "Only its likeliest places were calculated, so a lower one may have been missed. Only the nearest neighbours are listed, so longer bonds may be left out.", "A shallow level's depth isn't the hybrid's own, since the model takes its mass and permittivity from the study in r²SCAN."], "caution": "Some of these results are doubtful; see the notes after them.", "structure": {"cell": {"a": 3.278, "c": 8.029}, "sites": [["Y", "1a", 0, 0, 0], ["Sc", "2d", "1/3", "2/3", 0.3404], ["N", "1b", 0, 0, 0.5], ["N", "2d", "1/3", "2/3", 0.8198]], "relaxed_in": "r²SCAN", "starting_structure": "a calculated one from the Open Quantum Materials Database"}, "values": {"host_band_gap_eV": 0.91, "stable_charges": [3, 2, 1, 0], "further_charges_may_be_stable": true, "transition_levels": [{"charges": "+3/+2", "above_valence_band_eV": 0.91, "below_conduction_band_eV": 0.0, "kind": "shallow donor"}, {"charges": "+2/+1", "above_valence_band_eV": 0.91, "below_conduction_band_eV": 0.0, "kind": "shallow donor"}, {"charges": "+1/0", "above_valence_band_eV": 0.91, "below_conduction_band_eV": 0.0, "kind": "shallow donor"}]}, "ground_state": {"method": "r²SCAN", "program": "our DFT code", "energy_above_hull_meV_per_atom": 54, "magnetic_order": "none"}, "notes_on_the_results": {"notes": ["VASP then ran HSE06 on two of the defect's structures and on the perfect cell, with the atoms held. Those are the states that were stable in r²SCAN or might become so, and the hybrid hasn't tested any other charge. The valence-band top is the perfect cell's highest level, moved by r²SCAN's step from its k-point to the true top, and the gap of 0.9 eV is HSE06's by our DFT code.", "As the Fermi level rises through the gap, the defect's charge goes from +3 to +2, then +1, then 0. (+3/+2) is shallow: no deeper state of its electron was found, and a hydrogen-like model with a calculated band mass of 0.24 free-electron masses binds it by under 0.01 eV. (+2/+1) is shallow: no deeper state of its electron was found, and a hydrogen-like model with a calculated band mass of 0.24 free-electron masses binds it by under 0.01 eV. (+1/0) is shallow: no supercell had that charge, and a hydrogen-like model with a calculated band mass of 0.24 free-electron masses binds it by under 0.01 eV. No negative state was found to be stable in the gap.", "Counting from the valence-band top, the study from r²SCAN's energies, in the same gap, has (+3/+2) shallow, under 0.01 eV from the conduction-band bottom by a hydrogen-like model; (+2/+1) shallow, under 0.01 eV from the conduction-band bottom by a hydrogen-like model; (+1/0) shallow, under 0.01 eV from the conduction-band bottom by a hydrogen-like model.", "At a charge of +3, it has 4 N at 2.11 Å and 3 Sc at 2.47 Å.", "In HSE06 some of the charge is in a band at a charge of +2, so that state is left out.", "No run was made at a charge of 0, so a deeper state there isn't ruled out. No run was made at a negative charge, since the search stops where PBEsol shows no level of the defect's own for more electrons, so such a state isn't ruled out.", "These further numbers aren't settled. A state at a charge of +2 isn't counted, since some of the charge is in a band. If it is counted, then by HSE06's own states, at +3 and +2, (+3/+2) lies 0.85 eV inside the conduction band. The energy of so spread an electron depends on the cell. At its one k-point, the perfect crystal's lowest empty level lies 1.41 eV above the conduction-band bottom, and the electron gains up to 0.19 eV by exchange with itself.", "The remaining notes are on the crystal's structure and ground state.", "In r²SCAN, a gap as narrow as this crystal's is often half the real one, or less."], "on_the_method": {"known_error": "This sort of defect wasn't checked systematically, but donors' levels deeper than 0.1 eV were 0.3 eV from measured ones on average, and anion vacancies' 0.5 eV."}}, "run_times": {"this_property": ["Our DFT code, r²SCAN single point (6 atoms, 144 k-points): 7 s on 4 vCPUs (Intel Xeon Platinum 8488C).", "Our DFT code, HSE06 single point with band energies (6 atoms, 243 k-points, bands at 1 k-point): 19 s on 16 vCPUs (AMD EPYC).", "Our DFT code, r²SCAN single point with band energies (6 atoms, 243 k-points, bands at 4 k-points): 4 s on 4 vCPUs (Intel Xeon 6975P-C).", "Our DFT code, r²SCAN DFPT Γ-point phonons, permittivity and Born charges with their ground state (6 atoms, 400 k-points, 1,176-point k-mesh for the density and further k-points of its own for the field's response): 26 s on 16 vCPUs (AMD EPYC).", "pydefect, finite-size charge corrections, 9 runs: 2 s each on 4 vCPUs, summing to 18 s.", "Its runs, timed or not, include those on the perfect crystal, and the semilocal search for the defect's structures."]}}